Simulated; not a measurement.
{"formula": "BaSrPt", "space_group": "P3m1", "property": "orbital make-up of the electronic states", "method": {"name": "r²SCAN+rVV10, with Löwdin's projections of the states", "program": "our DFT code", "known_error": "In our tests on 61 crystals, our DFT code and VASP agreed within 0.05 eV on a centre and 1 point on a share nine times in ten, but another choice of orbitals often changes a share by 10 to 60% of itself, and typically moves a centre by 0.1 eV, or by 0.3 for an early metal's d and 0.7 for a metal's p."}, "notes": ["Our DFT code projects the states on free atoms' orbitals, made orthogonal by Löwdin's method, and our own script averages over energy, so counts and shares are approximate.", "A shell's centre is the mean energy of the middle 80% of its filled states, over all its element's atoms, and its marks are the means around their 10% and 90% points. Its count includes its share of the bonds, so a formally empty shell has one too.", "Energies are from the Fermi level, and states are counted down to −12 eV, or −17 for Ba 5p. A shell may have gaps between its marks, so its centre is a mean and needn't be a level. Weight in a distant band can pull a mark far out, and the centre too.", "Densities of states are of both spins, and are converged to about 5%, except beside narrow peaks and in dips. Those at the Fermi level are averaged over about 0.1 eV, so beside a steep edge they take in its tail.", "The rest of the states lies in shells that aren't named, such as most elements' outer s, or in no orbital, as between the atoms. Most metals' empty p shells aren't projected on, so their neighbours' counts and shares take in part of that weight.", "The empty d shells of Ba and Sr are projected on for the shares, and not for the counts.", "The d shells of Ba and Sr are wide enough to take in part of the neighbours' states, so their weight at the Fermi level can be too high.", "These states are calculated without spin–orbit coupling, which would split Ba 5p and Pt 5d."], "structure": {"cell": {"a": 4.439, "c": 7.279}, "sites": [["Ba", "1a", 0, 0, 0], ["Sr", "1b", "1/3", "2/3", 0.4538], ["Pt", "1c", "2/3", "1/3", 0.2338]], "relaxed_in": "r²SCAN+rVV10", "starting_structure": "a calculated one from the Alexandria database"}, "values": {"filled_shells": {"Ba 5p": {"electrons_per_atom": 6.0, "centre_eV": -14.06, "lower_mark_eV": -14.2, "upper_mark_eV": -13.9}, "Pt 5d": {"electrons_per_atom": 9.6, "centre_eV": -2.93, "lower_mark_eV": -3.3, "upper_mark_eV": -2.7}}, "states_at_the_fermi_level_per_eV_per_atom": 0.38, "mean_states_per_eV_per_atom_in_ranges_from_the_fermi_level": {"−1.5 to 0 eV": 0.42, "−0.3 to 0 eV": 0.33, "0 to 0.3 eV": 0.48, "0 to 1.5 eV": 0.94}, "shares_at_the_fermi_level_percent": {"Ba 5d": 35, "Sr 4d": 27, "Pt 5d": 4, "the rest": 34}, "states_at_the_fermi_level_per_eV_per_atom_of_its_element": {"Ba 5d": 0.41, "Sr 4d": 0.31, "Pt 5d": 0.041}}, "ground_state": {"method": "r²SCAN+rVV10", "program": "our DFT code", "energy_above_hull_meV_per_atom": 35, "magnetic_order": "none"}, "notes_on_the_results": {"notes": ["Within 1.5 eV of the Fermi level the density of states, per eV and atom and averaged over about 0.1 eV, is highest (1.67) at +1.35 eV. Within 1.5 eV of the Fermi level it is lowest (0.10) at the lower end of that range."]}, "run_times": {"this_property": ["Our DFT code, r²SCAN+rVV10 single point with density of states, 2 runs (3 atoms, 405 k-points, 2,601-point k-mesh for the density of states): 40 s each on 4 vCPUs (AMD EPYC).", "Of these, the runs added for the analysis of the shells (methods run: r²SCAN+rVV10) used 2.7 vCPU-minutes.", "Of these, the runs added for the analysis of the Fermi level (methods run: r²SCAN+rVV10) used 2.7 vCPU-minutes.", "A calculation may also rest on runs that weren't added for it."]}}